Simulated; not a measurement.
{"film": "amorphous In₂O₃", "gas": "H₂O", "method": "Plane-wave PAW DFT in VASP 6.6.1, at Γ, in fixed periodic cells with one neutral molecule or atom of the gas. The learned potential PET-MAD-S 1.6, with D3, proposed the sites and paths, and chose the optimiser's steps. Any structure here was then relaxed on r²SCAN+rVV10's own forces, with a cutoff of 400 eV and VASP's standard PAW datasets for most non-metals. Those settings also gave the vibrations, and leave multiple bonds such as N₂'s about 1% too long. Energies are single points at those structures, with more accurate datasets and a cutoff of 600 eV, in r²SCAN+rVV10, rev-vdW-DF2, PBE0-D3(BJ) and r²SCAN. The last lacks long-range dispersion, and any of them may prefer another site or path than the first's. Spin is assumed to be absent. Energies have no zero-point or thermal term, unless they say so.", "cells": "The film is modelled by 6 periodic cells, with no surface, which were chosen from 8 for a low energy and a wide gap. First the learned potential PET-MAD-S 1.6 quenched them from the melt at a median of about 60 K/ps, with springs to keep hot anions from pairing. r²SCAN, in an earlier build of our DFT code, then aged each by keeping whichever of over 100 local disturbances lowered it, and r²SCAN+rVV10 relaxed it to zero stress. This case tried 5 of them, with their atoms relaxed again in VASP.", "check_against_measurements": "This case has no verdict of its own. r²SCAN+rVV10's medians, with zero-point energy, were compared with measurements by marks that were set beforehand. Plain, melt-quenched amorphous SiO₂ passes, against silica glass. For He, Ne, H₂, O₂, Ar and N₂ the barriers to diffusion are off by 0.11 eV (14%) on average, and the permeabilities, at 200 to 1,000 °C, by a factor of 5. With Kr too, the permeabilities' activation energies are off by 0.16 eV (19%). Ar's barriers are too high, and O₂'s and N₂'s too low. SiO₂ of ordinary density that was built by bond switching is too open: its permeabilities are about 30 times too high, and their activation energies just miss their mark of 25%. A looser set of four barriers to diffusion, whose real films may differ from these cells, is off by 44%, and misses its mark of 35%. He's in amorphous ZrSiO₄ is within 1%, and water's is too low by under 10% in SiO₂ and by about a quarter in porous SiCOH, but H₂'s in hydrogenated carbon is six times too high. Against membranes that probably have pores or defects, with no mark, the activation energies of He and H₂ in SiC:H are six to eight times too high, and in the most methylated SiCOH, He's is about 20% too high and CO₂'s a third of the measured one. So a deposited film may pass a gas far more easily than these cells do.", "known_errors": "These are of the barrier to permeation in r²SCAN+rVV10, with percentages of the values' mean size. A case's cells scatter by 0.42 eV (37%) on average, as a standard deviation, so a median of five is itself rough. In cells of 22 films, nearly all of light elements, eight k-points or single points in a second code (our DFT code) each moved it by under 0.01 eV (under 1%) on average. Relaxing at the final settings moved it by 0.02 eV (1%), mostly through one cell that fell by a fifth. In the learned potential, eight copies of the cell with one molecule lowered it by 0.04 eV (3%) on average, and by up to 0.12 eV, in the 20 that converged. A harder search from another seed gave the same value, to 0.03 eV, in 24 of 28 cells, a lower one in two, a higher one in one, and no path in one. ", "film_alone": {"atoms_in_a_cell": {"In": 42, "O": 63}, "density_g_per_cm3": 7.03, "median_gap_at_Γ_eV": {"r²SCAN+rVV10": 1.13, "rev-vdW-DF2": 0.66, "PBE0-D3(BJ)": 2.84, "r²SCAN": 1.17}}, "definitions": "A cell's path is the lowest that was found on which the gas can go on without end, in any one direction, through the periodic film. A window is a narrow place between two voids, and a top is a maximum of the energy along a path. The barrier to permeation is the highest top's energy minus the free gas's, and is negative where the whole path lies below that. The barrier to diffusion is that top's energy minus the cell's lowest site's, for a gas that has come to equilibrium among the sites. The gas has to stay whole, with no new covalent bond, though it may bind to a metal's ion, and H₂O, NH₃, HF and H₂ to any cation. Nothing here includes pinholes, cracks, grain boundaries, pores wider than a cell or transport after a reaction, any of which can carry far more in a real film.", "cells_with_a_value": 0, "doubts": ["Some of these results are doubtful; see the notes after them."], "notes_on_the_results": {"doubts": ["The gas broke up or bonded to the film in 380 of the learned potential's 628 relaxations to a site. Those runs are left out. Many starts force it into tight places, so that share isn't a likelihood. Such a reaction could hold it more tightly, or carry it through in another form. A path also has to go round any hop in which it reacts, which can make the barrier far higher.", "There is no value in cells 1 and 3. The gas that the learned potential was shown reacted in at least four fifths of its first relaxations, so no path was searched for.", "There is no value in cells 2, 4 and 5. The learned potential found no endless path on which the gas that it was shown stays whole, so DFT had none to try."]}, "run_times": ["r²SCAN+rVV10 relaxation and vibrations of the free gas, in VASP (3 atoms): 507 s on 16 vCPUs (Intel Xeon).", "single points in r²SCAN+rVV10, then rev-vdW-DF2, then r²SCAN, then PBE0-D3(BJ), in VASP, 11 runs (3 to 108 atoms): 158 to 13,419 s each on 16 vCPUs (AMD EPYC, Intel Xeon).", "r²SCAN+rVV10 relaxation of the film alone, in VASP, 7 runs (105 atoms): 476 to 1,229 s each on 16 vCPUs (AMD EPYC, Intel Xeon).", "the search for sites and paths with the learned potential PET-MAD-S 1.6, 5 runs (108 atoms): 404 to 1,122 s each on 16 vCPUs (AMD EPYC, Intel Xeon).", "r²SCAN+rVV10 relaxation of the gas at a site, in VASP, 10 runs (108 atoms): 407 to 4,001 s each on 16 vCPUs (AMD EPYC, Intel Xeon).", "a relaxation of the film alone, in VASP, with no result, 2 runs: 5,427 to 11,016 s each on 16 vCPUs (AMD EPYC).", "single points in r²SCAN+rVV10, in VASP, 5 runs (105 atoms): 886 to 1,573 s each on 16 vCPUs (AMD EPYC, Intel Xeon).", "r²SCAN+rVV10 vibrations of the gas in the held film, in VASP, 5 runs (108 atoms): 2,343 to 4,019 s each on 16 vCPUs (AMD EPYC, Intel Xeon)."]}